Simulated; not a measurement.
{"formula": "ScZr12Zn3", "space_group": "P4/mmm", "property": "optical response and colour of a metal", "method": {"name": "r²SCAN", "program": "dft", "known_error": "In our tests on 21 metals, its reflectance near 633 nm missed the measured one by 4 percentage points in the median, but by 19 to 28 in copper, TiN and AuAl₂, and in an earlier test by 38 in VN."}, "notes": ["The spectrum is that of independent particles, without local fields or spin–orbit coupling. The free electrons' damping isn't calculated, but taken as 0.1 eV. The transitions between bands are smeared by 0.1 eV, and their lifetimes, which would smooth peaks and dips, are left out.", "A reflectance is a flat surface's at normal incidence, and the colour is that of its mirror reflection in daylight. They and ε are means over polarisations. The film is free-standing and has that mean ε, and the sunlight is AM1.5G. The sphere is far smaller than the wavelength, and a value for a range is a mean over photon energy. The dip is the lowest clear local minimum from 390 to 750 nm, and its place is only rough.", "The lowest plasmon is taken as the first energy at which ε₁ rises through zero with an ε₂ under 2, or under 5 if that zero is sharp. The strongest peak of energy loss can lie far higher. Over 8 eV ε₁ often grazes zero, so the plasmon can be many eV wide, and another zero could have counted. Its energy hasn't been tested against measurement."], "values": {"unscreened_plasma_energy_of_free_electrons_eV": 2.58, "least_unscreened_plasma_energy_over_polarisations_eV": 2.33, "polarisation_of_plasmon_and_onset": "across c", "lowest_plasmon_eV": 16.11, "interband_onset_eV": null, "reflectance_percent": {"450 nm": 57, "550 nm": 58, "633 nm": 62, "650 nm": 63}, "permittivity_at_633_nm": {"ε1": -7.1, "ε2": 21}, "dip_in_reflectance": {"wavelength_nm": 390, "reflectance_percent": 49}, "interband_ε2": {"0.5 eV": 97, "0.75 eV": 75, "1 eV": 55, "1.25 eV": 43, "1.5 eV": 35, "2 eV": 21, "3 eV": 13, "5 eV": 6.7}, "plasmonic_quality_−ε1/ε2_at_633_nm": 0.33, "colour_CIELAB": {"L*": 81, "a*": 3, "b*": 2, "C*": 3}, "sunlight_absorbed_by_an_opaque_piece_percent": 36, "daylight_through_a_10_nm_film_percent": 22, "width_of_hyperbolic_range_eV": 0.0, "absorption_of_a_small_sphere_in_water_um2_per_um3": {"400 to 700 nm": 15, "700 to 1350 nm": 3.8}, "mean_interband_ε2_from_800_to_2500_nm": 59}, "structure": {"cell": {"a": 4.391, "c": 17.603}, "sites": [["Sc", "1a", 0, 0, 0], ["Zr", "1c", 0.5, 0.5, 0], ["Zr", "1d", 0.5, 0.5, 0.5], ["Zr", "2h", 0.5, 0.5, 0.2576], ["Zr", "4i", 0, 0.5, 0.1322], ["Zr", "4i", 0, 0.5, 0.378], ["Zn", "1b", 0, 0, 0.5], ["Zn", "2g", 0, 0, 0.2567]], "relaxed_in": "r²SCAN", "starting_structure": "a calculated one from the Alexandria database"}, "ground_state": {"method": "r²SCAN", "program": "dft", "energy_above_hull_meV_per_atom": 61, "magnetic_order": "none"}, "notes_on_the_results": {"notes": ["The free electrons' plasma energy is 2.58 eV (2.7 across c and 2.3 along c). The plasmon is given for light polarised across c, where the crystal conducts best. That polarisation's ε₁ first rises through zero at 0.47 eV, but with an ε₂ of 97 that is too damped to count as a plasmon. The lowest zero that is sharp, or has little loss, is the plasmon at 16.11 eV.", "Up to 8 eV, the mean ε₂ of the transitions between bands has a local peak of 6.3 at 7.1 eV. For light polarised across c, the ε₂ of the transitions between bands is already over 1 at 0.3 eV, the lowest energy that is looked at, so no onset is given. A clear window, in which it stays under 1 just above the plasmon, is looked for only where the plasmon lies under 5 eV.", "At 633 nm, depending on the polarisation, it reflects 61% across c and 63% along c, a contrast of 2 points.", "The absorption of a small sphere of it in water has no strong, clear peak between 0.5 and 5 eV, but rises to 79 μm² per μm³ by 5 eV. The sphere's plasmon needs ε₁ near −3.5 and a small ε₂.", "From 0.47 eV to 0.75 eV, ε₁ is negative for one polarisation and positive for another. But to count as hyperbolic it has to be larger in size than ε₂ in both, and no such range is 0.05 eV wide. Within that stretch it comes nearest at 0.58 eV, where ε is 5.2 + 88i across c and −9.1 + 105i along c."]}, "run_times": {"this_property": ["r²SCAN single point with independent-particle optics (16 atoms, 196 k-points, 98-point k-mesh for the optics, 259 bands, k·p interpolation between the k-points): 4.6 min on 4 vCPUs (Intel Xeon)."]}}